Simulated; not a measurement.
{"material": "Hg₀.₃₁₂₅Mg₀.₆₈₇₅Te/InSb on InSb(110)", "family": "junctions between semiconductors of different families", "design": {"substrate": "InSb", "face": "110", "first": "Hg0.3125Mg0.6875Te", "second": "InSb"}, "junction": "Hg₀.₃₁₂₅Mg₀.₆₈₇₅Te/InSb on InSb(110)", "substrate": "InSb", "face": "110", "method": "VASP. Each layer is strained to the substrate's lattice and relaxed in r²SCAN+rVV10. Its band edges are HSE06's, plus the shift that spin–orbit coupling gives the valence edge in r²SCAN. A superlattice of the two, relaxed in r²SCAN, lines them up. An alloy's conduction edge is the centre of its lowest unfolded valley. Its valence edge comes from the centre of its cell's three top levels, split again by the standard three-band formula, with its parents' calculated splitting under this strain and the cell's own strength of spin–orbit coupling.", "check_against_measurements": {"summary": "Against 14 measured junctions between families, the barrier for holes missed by 0.38 eV on average and by up to 0.75. Ten have germanium or its tin alloy as one side, six of them from one laboratory, and all ten steps came out too large in size. Only two join a III–V to a II–VI, and both came out about 0.2 eV too small. The other two, with silicon and copper chloride, came out 0.6 eV too small, and silicon-rich layers were left out of these rules after that was seen. Ten were measured on (001), where the offset depends on the interface's make-up, and all were calculated on (110). Barriers for electrons missed by 0.34 on average, their changes were no better than predicting none, and the gaps weren't scored.", "properties": {"barrier for holes": {"bar": "missed, with values 0.38 eV off on average against a bar of 0.34, though its error in a change is 0.17 where predicting no change has 0.49", "least_change_taken_as_resolved": "0.65 eV"}}, "failed": {"barrier for electrons": "an error in a change of 0.34 eV, against a bar of 0.17 and 0.33 for predicting no change"}}, "limits": "The atoms are at rest and the interfaces abrupt. Each layer is taken as coherent and uniform, whether or not it could be grown so. This method's gaps are mostly too small, by up to about 0.3 eV in cubic III–V compounds, 0.5 in cubic II–VI ones and 0.9 in ZnO, so it can close a narrow gap that is really open. Real interfaces between families mix and dope each other, which is left out. Against the centre of the top levels in cells of 256 atoms, in r²SCAN without spin–orbit coupling, an alloy's valence edge was mostly within 0.04 eV, but up to 0.12 too low in alloys of very unlike anions, whose highest, partly localised level lay up to 0.18 above it. The small cell also mixes the valleys, so the conduction edge can lie 0.3 eV above the cell's lowest level, and is then uncertain by about 0.1.", "definition": "A barrier is the step in energy that a carrier meets in passing from the first layer into the second, as the mean of the superlattice's two interfaces. For electrons it is the second layer's conduction edge less the first's, and for holes the first layer's valence edge less the second's.", "barriers_eV": {"HSE06": {"electrons": -0.549, "holes": -0.916}, "HSE06 with spin–orbit coupling": {"electrons": -0.549, "holes": -0.932}}, "alignment_as_calculated": "of type I, with both carriers in the second layer, though its smaller barrier is near enough to zero for the method's error to change the type", "first_layer": {"material": "Hg0.3125Mg0.6875Te", "cell": "one special quasirandom structure of 32 atoms", "unstrained_a_by_Vegards_law_A": 6.479, "mean_strain_in_plane_percent": 0.74, "strain_along_growth_axis_percent": -0.75, "mean_tensile_stress_in_plane_GPa": 0.5, "mean_bond_lengths_A": {"Hg–Te": 2.843, "Mg–Te": 2.799}, "band_gap_eV": {"HSE06": 1.773, "HSE06 with spin–orbit coupling": 1.558}, "HSE06_valleys_above_conduction_edge_eV": {"Γ": [0.0], "L": [1.06, 0.83, 0.83, 0.87], "X": [1.31, 1.31, 1.34], "Δ": [1.41, 1.41, 1.42]}, "splitting_of_top_two_valence_bands_from_its_parents_under_this_strain_eV": 0.047, "small_cells_own_highest_level_above_the_valence_edge_eV": 0.022, "structure_before_relaxing": {"cell_A": [[9.231, 0.0, 0.0], [0.0, 13.054, 0.0], [0.0, 0.0, 9.122]], "symbols": ["Hg", "Te", "Mg", "Te", "Hg", "Te", "Hg", "Te", "Mg", "Te", "Hg", "Te", "Mg", "Te", "Mg", "Te", "Hg", "Te", "Mg", "Te", "Mg", "Te", "Mg", "Te", "Mg", "Te", "Mg", "Te", "Mg", "Te", "Mg", "Te"], "positions_A": [[0.0, 0.0, 1.14], [0.0, 1.632, 3.421], [2.308, 3.264, 3.421], [2.308, 4.895, 1.14], [0.0, 0.0, 5.701], [0.0, 1.632, 7.982], [2.308, 3.264, 7.982], [2.308, 4.895, 5.701], [0.0, 6.527, 1.14], [0.0, 8.159, 3.421], [2.308, 9.79, 3.421], [2.308, 11.422, 1.14], [0.0, 6.527, 5.701], [0.0, 8.159, 7.982], [2.308, 9.79, 7.982], [2.308, 11.422, 5.701], [4.615, 0.0, 1.14], [4.615, 1.632, 3.421], [6.923, 3.264, 3.421], [6.923, 4.895, 1.14], [4.615, 0.0, 5.701], [4.615, 1.632, 7.982], [6.923, 3.264, 7.982], [6.923, 4.895, 5.701], [4.615, 6.527, 1.14], [4.615, 8.159, 3.421], [6.923, 9.79, 3.421], [6.923, 11.422, 1.14], [4.615, 6.527, 5.701], [4.615, 8.159, 7.982], [6.923, 9.79, 7.982], [6.923, 11.422, 5.701]]}, "structure_after_relaxing": {"cell_A": [[9.231, 0.0, 0.0], [0.0, 13.054, 0.0], [0.0, 0.0, 9.094]], "symbols": ["Hg", "Te", "Mg", "Te", "Hg", "Te", "Hg", "Te", "Mg", "Te", "Hg", "Te", "Mg", "Te", "Mg", "Te", "Hg", "Te", "Mg", "Te", "Mg", "Te", "Mg", "Te", "Mg", "Te", "Mg", "Te", "Mg", "Te", "Mg", "Te"], "positions_A": [[0.002, -0.013, 1.134], [-0.001, 1.679, 3.411], [2.309, 3.253, 3.408], [2.308, 4.934, 1.174], [-0.008, -0.029, 5.681], [-0.028, 1.674, 7.953], [2.315, 3.273, 7.95], [2.306, 4.943, 5.635], [-0.002, 6.519, 1.134], [-0.037, 8.143, 3.41], [2.31, 9.768, 3.42], [2.312, 11.403, 1.106], [-0.004, 6.52, 5.684], [-0.01, 8.157, 7.957], [2.306, 9.729, 7.955], [2.335, 11.42, 5.729], [4.617, 0.006, 1.138], [4.614, 1.668, 3.449], [6.92, 3.258, 3.41], [6.924, 4.91, 1.147], [4.616, -0.008, 5.682], [4.655, 1.659, 7.923], [6.922, 3.307, 7.958], [6.923, 4.913, 5.674], [4.618, 6.517, 1.134], [4.657, 8.136, 3.409], [6.924, 9.783, 3.413], [6.921, 11.387, 1.137], [4.617, 6.518, 5.685], [4.623, 8.154, 7.958], [6.923, 9.775, 7.955], [6.88, 11.4, 5.685]]}}, "second_layer": {"material": "InSb", "cell": "four atoms", "unstrained_a_by_Vegards_law_A": 6.527, "mean_strain_in_plane_percent": 0.0, "strain_along_growth_axis_percent": 0.0, "mean_tensile_stress_in_plane_GPa": 0.0, "mean_bond_lengths_A": {"In–Sb": 2.826}, "band_gap_eV": {"HSE06": 0.308, "HSE06 with spin–orbit coupling": 0.077}, "HSE06_valleys_above_conduction_edge_eV": {"Γ": [-0.0], "L": [0.74, 0.74, 0.74, 0.74], "Δ": [1.42, 1.42, 1.42], "X": [1.55, 1.55, 1.55]}, "r2SCAN_splitting_of_top_two_valence_bands_eV": 0.0, "structure_before_relaxing": {"cell_A": [[4.615, 0.0, 0.0], [0.0, 6.527, 0.0], [0.0, 0.0, 4.615]], "symbols": ["In", "Sb", "In", "Sb"], "positions_A": [[0.0, 0.0, 1.154], [0.0, 1.632, 3.461], [2.308, 3.264, 3.461], [2.308, 4.895, 1.154]]}, "structure_after_relaxing": {"cell_A": [[4.615, 0.0, 0.0], [0.0, 6.527, 0.0], [0.0, 0.0, 4.615]], "symbols": ["In", "Sb", "In", "Sb"], "positions_A": [[0.0, 0.0, 1.154], [0.0, 1.632, 3.461], [2.308, 3.264, 3.461], [2.308, 4.895, 1.154]]}}, "superlattice_before_relaxing": {"cell_A": [[9.231, 0.0, 0.0], [0.0, 13.054, 0.0], [0.0, 0.0, 36.649]], "symbols": ["Hg", "Te", "Mg", "Te", "Hg", "Te", "Hg", "Te", "Mg", "Te", "Hg", "Te", "Mg", "Te", "Mg", "Te", "Hg", "Te", "Mg", "Te", "Mg", "Te", "Mg", "Te", "Mg", "Te", "Mg", "Te", "Mg", "Te", "Mg", "Te", "Hg", "Te", "Mg", "Te", "Hg", "Te", "Hg", "Te", "Mg", "Te", "Hg", "Te", "Mg", "Te", "Mg", "Te", "Hg", "Te", "Mg", "Te", "Mg", "Te", "Mg", "Te", "Mg", "Te", "Mg", "Te", "Mg", "Te", "Mg", "Te", "In", "Sb", "In", "Sb", "In", "Sb", "In", "Sb", "In", "Sb", "In", "Sb", "In", "Sb", "In", "Sb", "In", "Sb", "In", "Sb", "In", "Sb", "In", "Sb", "In", "Sb", "In", "Sb", "In", "Sb", "In", "Sb", "In", "Sb", "In", "Sb", "In", "Sb", "In", "Sb", "In", "Sb", "In", "Sb", "In", "Sb", "In", "Sb", "In", "Sb", "In", "Sb", "In", "Sb", "In", "Sb", "In", "Sb", "In", "Sb", "In", "Sb", "In", "Sb"], "positions_A": [[0.002, 13.041, 1.134], [9.23, 1.679, 3.411], [2.309, 3.253, 3.408], [2.308, 4.934, 1.174], [9.223, 13.025, 5.681], [9.202, 1.674, 7.953], [2.315, 3.273, 7.95], [2.306, 4.943, 5.635], [9.229, 6.519, 1.134], [9.194, 8.143, 3.41], [2.31, 9.768, 3.42], [2.312, 11.403, 1.106], [9.227, 6.52, 5.684], [9.221, 8.157, 7.957], [2.306, 9.729, 7.955], [2.335, 11.42, 5.729], [4.617, 0.006, 1.138], [4.614, 1.668, 3.449], [6.92, 3.258, 3.41], [6.924, 4.91, 1.147], [4.616, 13.046, 5.682], [4.655, 1.659, 7.923], [6.922, 3.307, 7.958], [6.923, 4.913, 5.674], [4.618, 6.517, 1.134], [4.657, 8.136, 3.409], [6.924, 9.783, 3.413], [6.921, 11.387, 1.137], [4.617, 6.518, 5.685], [4.623, 8.154, 7.958], [6.923, 9.775, 7.955], [6.88, 11.4, 5.685], [0.002, 13.041, 10.228], [9.23, 1.679, 12.505], [2.309, 3.253, 12.502], [2.308, 4.934, 10.268], [9.223, 13.025, 14.775], [9.202, 1.674, 17.047], [2.315, 3.273, 17.044], [2.306, 4.943, 14.729], [9.229, 6.519, 10.228], [9.194, 8.143, 12.504], [2.31, 9.768, 12.514], [2.312, 11.403, 10.2], [9.227, 6.52, 14.778], [9.221, 8.157, 17.051], [2.306, 9.729, 17.049], [2.335, 11.42, 14.823], [4.617, 0.006, 10.232], [4.614, 1.668, 12.543], [6.92, 3.258, 12.504], [6.924, 4.91, 10.241], [4.616, 13.046, 14.776], [4.655, 1.659, 17.017], [6.922, 3.307, 17.052], [6.923, 4.913, 14.768], [4.618, 6.517, 10.228], [4.657, 8.136, 12.503], [6.924, 9.783, 12.507], [6.921, 11.387, 10.231], [4.617, 6.518, 14.779], [4.623, 8.154, 17.052], [6.923, 9.775, 17.049], [6.88, 11.4, 14.779], [0.0, 0.0, 19.342], [0.0, 1.632, 21.649], [2.308, 3.264, 21.649], [2.308, 4.895, 19.342], [0.0, 0.0, 23.957], [0.0, 1.632, 26.265], [2.308, 3.264, 26.265], [2.308, 4.895, 23.957], [0.0, 0.0, 28.572], [0.0, 1.632, 30.88], [2.308, 3.264, 30.88], [2.308, 4.895, 28.572], [0.0, 0.0, 33.188], [0.0, 1.632, 35.495], [2.308, 3.264, 35.495], [2.308, 4.895, 33.188], [0.0, 6.527, 19.342], [0.0, 8.159, 21.649], [2.308, 9.79, 21.649], [2.308, 11.422, 19.342], [0.0, 6.527, 23.957], [0.0, 8.159, 26.265], [2.308, 9.79, 26.265], [2.308, 11.422, 23.957], [0.0, 6.527, 28.572], [0.0, 8.159, 30.88], [2.308, 9.79, 30.88], [2.308, 11.422, 28.572], [0.0, 6.527, 33.188], [0.0, 8.159, 35.495], [2.308, 9.79, 35.495], [2.308, 11.422, 33.188], [4.615, 0.0, 19.342], [4.615, 1.632, 21.649], [6.923, 3.264, 21.649], [6.923, 4.895, 19.342], [4.615, 0.0, 23.957], [4.615, 1.632, 26.265], [6.923, 3.264, 26.265], [6.923, 4.895, 23.957], [4.615, 0.0, 28.572], [4.615, 1.632, 30.88], [6.923, 3.264, 30.88], [6.923, 4.895, 28.572], [4.615, 0.0, 33.188], [4.615, 1.632, 35.495], [6.923, 3.264, 35.495], [6.923, 4.895, 33.188], [4.615, 6.527, 19.342], [4.615, 8.159, 21.649], [6.923, 9.79, 21.649], [6.923, 11.422, 19.342], [4.615, 6.527, 23.957], [4.615, 8.159, 26.265], [6.923, 9.79, 26.265], [6.923, 11.422, 23.957], [4.615, 6.527, 28.572], [4.615, 8.159, 30.88], [6.923, 9.79, 30.88], [6.923, 11.422, 28.572], [4.615, 6.527, 33.188], [4.615, 8.159, 35.495], [6.923, 9.79, 35.495], [6.923, 11.422, 33.188]]}, "superlattice_after_relaxing": {"cell_A": [[9.231, 0.0, 0.0], [0.0, 13.054, 0.0], [0.0, 0.0, 36.649]], "symbols": ["Hg", "Te", "Mg", "Te", "Hg", "Te", "Hg", "Te", "Mg", "Te", "Hg", "Te", "Mg", "Te", "Mg", "Te", "Hg", "Te", "Mg", "Te", "Mg", "Te", "Mg", "Te", "Mg", "Te", "Mg", "Te", "Mg", "Te", "Mg", "Te", "Hg", "Te", "Mg", "Te", "Hg", "Te", "Hg", "Te", "Mg", "Te", "Hg", "Te", "Mg", "Te", "Mg", "Te", "Hg", "Te", "Mg", "Te", "Mg", "Te", "Mg", "Te", "Mg", "Te", "Mg", "Te", "Mg", "Te", "Mg", "Te", "In", "Sb", "In", "Sb", "In", "Sb", "In", "Sb", "In", "Sb", "In", "Sb", "In", "Sb", "In", "Sb", "In", "Sb", "In", "Sb", "In", "Sb", "In", "Sb", "In", "Sb", "In", "Sb", "In", "Sb", "In", "Sb", "In", "Sb", "In", "Sb", "In", "Sb", "In", "Sb", "In", "Sb", "In", "Sb", "In", "Sb", "In", "Sb", "In", "Sb", "In", "Sb", "In", "Sb", "In", "Sb", "In", "Sb", "In", "Sb", "In", "Sb", "In", "Sb"], "positions_A": [[-0.007, 13.095, 0.987], [9.227, 1.594, 3.418], [2.315, 3.137, 3.447], [2.308, 4.844, 1.194], [9.218, 12.955, 5.689], [9.198, 1.597, 7.968], [2.312, 3.203, 7.95], [2.309, 4.876, 5.634], [9.232, 6.459, 1.178], [9.19, 8.055, 3.456], [2.314, 9.674, 3.419], [2.309, 11.388, 1.155], [9.221, 6.434, 5.727], [9.222, 8.079, 7.979], [2.301, 9.655, 7.948], [2.331, 11.339, 5.729], [4.623, 0.053, 1.007], [4.615, 1.574, 3.472], [6.913, 3.145, 3.454], [6.924, 4.842, 1.194], [4.613, 12.955, 5.686], [4.648, 1.571, 7.925], [6.91, 3.211, 7.962], [6.924, 4.832, 5.689], [4.616, 6.457, 1.171], [4.668, 8.049, 3.45], [6.929, 9.699, 3.417], [6.923, 11.369, 1.174], [4.627, 6.435, 5.725], [4.618, 8.08, 7.977], [6.922, 9.683, 7.944], [6.878, 11.315, 5.684], [-0.005, 12.963, 10.246], [9.225, 1.61, 12.518], [2.316, 3.167, 12.49], [2.311, 4.862, 10.271], [9.224, 12.95, 14.788], [9.235, 1.611, 17.067], [2.319, 3.355, 17.211], [2.31, 4.832, 14.723], [9.224, 6.433, 10.235], [9.19, 8.044, 12.517], [2.315, 9.662, 12.485], [2.308, 11.32, 10.192], [9.235, 6.393, 14.768], [9.223, 8.101, 17.008], [2.301, 9.701, 17.039], [2.333, 11.334, 14.784], [4.623, -0.084, 10.233], [4.617, 1.586, 12.543], [6.911, 3.181, 12.481], [6.923, 4.829, 10.228], [4.605, 12.961, 14.763], [4.61, 1.573, 17.018], [6.907, 3.172, 17.003], [6.923, 4.814, 14.751], [4.624, 6.434, 10.232], [4.669, 8.04, 12.516], [6.93, 9.691, 12.496], [6.924, 11.29, 10.223], [4.612, 6.397, 14.771], [4.616, 8.103, 17.012], [6.922, 9.721, 17.019], [6.874, 11.327, 14.745], [-0.003, -0.028, 19.429], [-0.01, 1.722, 21.642], [2.309, 3.335, 21.668], [2.312, 4.997, 19.391], [0.001, 0.088, 23.948], [0.002, 1.722, 26.254], [2.309, 3.352, 26.274], [2.309, 4.981, 23.966], [0.0, 0.087, 28.555], [0.0, 1.719, 30.864], [2.309, 3.353, 30.889], [2.309, 4.984, 28.581], [0.001, 0.078, 33.161], [0.001, 1.706, 35.463], [2.308, 3.314, 35.405], [2.309, 5.026, 33.172], [-0.053, 6.536, 19.441], [-0.003, 8.274, 21.656], [2.308, 9.916, 21.61], [2.306, 11.43, 19.244], [-0.0, 6.615, 23.948], [0.001, 8.243, 26.261], [2.309, 9.877, 26.261], [2.308, 11.506, 23.95], [0.001, 6.616, 28.574], [0.001, 8.252, 30.879], [2.309, 9.885, 30.883], [2.308, 11.512, 28.57], [0.001, 6.67, 33.221], [0.001, 8.161, 35.6], [2.308, 9.765, 35.438], [2.308, 11.501, 33.207], [4.619, -0.028, 19.416], [4.627, 1.72, 21.631], [6.923, 3.381, 21.622], [6.923, 4.877, 19.238], [4.616, 0.088, 23.941], [4.615, 1.72, 26.25], [6.923, 3.351, 26.261], [6.923, 4.981, 23.951], [4.617, 0.089, 28.556], [4.617, 1.717, 30.868], [6.923, 3.355, 30.885], [6.924, 4.982, 28.572], [4.616, 0.078, 33.168], [4.616, 1.705, 35.473], [6.924, 3.313, 35.403], [6.924, 5.026, 33.17], [4.672, 6.542, 19.446], [4.621, 8.278, 21.661], [6.925, 9.922, 21.625], [6.925, 11.419, 19.248], [4.617, 6.616, 23.949], [4.616, 8.243, 26.262], [6.924, 9.875, 26.265], [6.924, 11.511, 23.961], [4.617, 6.616, 28.573], [4.616, 8.252, 30.878], [6.923, 9.884, 30.887], [6.923, 11.51, 28.574], [4.616, 6.67, 33.219], [4.616, 8.161, 35.597], [6.924, 9.767, 35.442], [6.924, 11.501, 33.21]]}, "run_times": ["r²SCAN+rVV10 relaxation of a strained layer in VASP, 2 runs (4 to 32 atoms): 134 to 5,499 s each on 16 vCPUs (AMD EPYC).", "r²SCAN and HSE06 levels of a strained layer in VASP, 2 runs (4 to 32 atoms): 279 to 2,575 s each on 16 vCPUs (AMD EPYC, Intel Xeon).", "r²SCAN levels of a strained layer, without and with spin–orbit coupling, in VASP, 2 runs (4 to 32 atoms): 91 to 1,172 s each on 16 vCPUs (AMD EPYC).", "r²SCAN relaxation of the superlattice in VASP (128 atoms): 3,468 s on 60 vCPUs (AMD EPYC)."]}